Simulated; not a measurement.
{"reaction": "HfCl3(StBu) → HfCl3 + StBu", "what": "Loss of StBu from (tert-butanethiolato)trichlorohafnium as a radical, in the gas", "ligands": {"StBu": "tert-butanethiolato"}, "about": "Each species is calculated as one uncharged molecule in vacuum, in its lowest form found, whatever its form in a real solid, liquid or vapour. Molecules are chosen to fill series, and some have never been made.", "series": ["Loss of StBu from MCl3(StBu) as a radical, in the gas", "Loss of X from HfCl3X as a radical, in the gas"], "method": {"program": "The DFT code, in Gaussian basis sets, with all electrons and scalar relativity (X2C).", "structures": "Shapes, conformers and spins were searched with the learned potential OrbMol-v2. The lowest few of each spin were then relaxed in PBE0-D3(BJ), which also gave the harmonic vibrations. That used x2c-TZVPPall on C and H, and the energies' basis on other atoms.", "energies": "Single points on those structures, each with a search for lower electronic states, in x2c-TZVPPall (quadruple zeta from K on) with added diffuse functions, and with no counterpoise correction. Open shells are unrestricted, and so is a singlet where that lowers it. Each species has the spin that is lowest in ωB97M-V, which is the main method. ωB97M(2) is a double hybrid. Its second-order term can fail badly for a partly filled d shell, above all in the first row.", "CCSD(T)": "On restricted Hartree–Fock orbitals, in x2c-TZVPPall, plus MP2's change on going to x2c-QZVPPall with added diffuse functions. Hf to Hg instead have cc-pwCVTZ-PP and cc-pwCVQZ-PP, with core potentials. The valence is correlated, with any shells just under it, and the rest is frozen. It isn't extrapolated to a complete basis.", "thermal_terms": "An ideal gas at 1 bar, of rigid rotors with PBE0-D3(BJ)'s unscaled harmonic vibrations. The entropy of modes under about 100 cm⁻¹ is damped by Grimme's formula. Only one conformer counts, so entropies and free energies of floppy molecules are rough. All the methods share these terms, and the spin–orbit shift.", "charges_and_bond_orders": "Intrinsic charges and spin populations come from the DFT code's own form of intrinsic atomic orbitals, and bond orders are Wiberg–Mayer indices in similar orbitals.", "spin_orbit_coupling": "Its shift is that of self-consistent two-component PBE0, in a triple-zeta basis with spin–orbit core potentials on heavy atoms. A light degenerate radical has its first-order lowering instead, and a free F, Cl or Br atom has its hydride's shift plus that lowering (an atom's from the DFT code's built-in PBE atom)."}, "check_against_measurements": "This reaction counts as unchecked, as the check had too few cases like it. On 30 measured transition metals' bond enthalpies (nearly all to F, Cl or methyl, and none of them to Zr or Hf), ωB97M-V is off by a mean of 18 kJ/mol (4.8%), and passes the marks that were set beforehand.", "check_of_the_search": "Of 139 random reactions that were searched again, with 2.5 times the effort and other random starts, 0 of 263 species and 2 of 32 saddles came out over 4 kJ/mol lower. The largest fall in a barrier was 41 kJ/mol (13%). The reaction enthalpies moved by a mean of 0.1 kJ/mol (0.04%). That leaves out 1 whose repeat hadn't ended.", "products_less_reactants": {"enthalpy_at_298_K_kJ_per_mol": {"ωB97M-V": 375.5, "PBE0-D3(BJ)": 373.5, "r²SCAN-D4": 371.5, "ωB97M(2)": 381.7, "CCSD(T)": 378.8}, "agreement": "The 5 values agree on its sign. They span 10 kJ/mol, or 3% of ωB97M-V's.", "its_parts_kJ_per_mol": {"ωB97M-V electronic energy": 384.6, "spin–orbit shift": -2.6, "PBE0-D3(BJ) zero-point energy": -6.8, "heating to 298 K": 0.2}, "PBE0-D3(BJ)_entropy_at_298_K_J_per_mol_K": 175, "ωB97M-V_Gibbs_energy_at_1_bar_kJ_per_mol": {"298 K": 323, "500 K": 285, "700 K": 248}, "D3(BJ)_dispersion's_part_of_PBE0's_value_kJ_per_mol": 21.0}, "the_broken_bond_in_PBE0-D3(BJ)": {"ligand": "StBu", "distances_Å": {"Hf–S": 2.375}, "bond_order": 1.17, "relaxed_force_constant_N_per_m": 219, "ligand's_intrinsic_charge_e": -0.19, "ligand's_Bader_charge_e": -0.48, "electronic_energy_to_part_the_unrelaxed_fragments_kJ_per_mol": 409, "their_relaxation_afterwards_kJ_per_mol": {"the rest": -24, "the ligand": -3}}, "ceilings_on_the_rate": {"method": "A rough ceiling, as no path was searched: the equilibrium constant, times the rate at which the two products would rejoin if every collision of hard spheres 5 Å across did so, and at most kT/h. A barrier to rejoining, a change of spin or the need to line up makes the real rate lower, perhaps by powers of ten. It's the forward rate alone, in the high-pressure limit, so a small molecule at a reactor's pressure can be far slower, and a surface far faster. The rates aren't checked against measurements, and an error of 10 kJ/mol changes one 8-fold at 300 °C. The methods share their entropies, whose error can be tenfold too, and isn't in the spread.", "200 °C": {"log10_of_the_rate_per_s": {"ωB97M-V": -22.4, "PBE0-D3(BJ)": -22.2, "r²SCAN-D4": -22.0, "ωB97M(2)": -23.1, "CCSD(T)": -22.8}, "spread_across_methods_in_powers_of_ten": 1.1, "in_ωB97M-V": {"set_by": "the products' parting", "ΔH_kJ_per_mol": 374, "log10_of_the_prefactor_of_exp(−ΔH/RT)_per_s": 18.8}}, "300 °C": {"log10_of_the_rate_per_s": {"ωB97M-V": -15.1, "PBE0-D3(BJ)": -15.0, "r²SCAN-D4": -14.8, "ωB97M(2)": -15.7, "CCSD(T)": -15.4}, "spread_across_methods_in_powers_of_ten": 0.9, "in_ωB97M-V": {"set_by": "the products' parting", "ΔH_kJ_per_mol": 372, "log10_of_the_prefactor_of_exp(−ΔH/RT)_per_s": 18.8}}, "400 °C": {"log10_of_the_rate_per_s": {"ωB97M-V": -10.0, "PBE0-D3(BJ)": -9.9, "r²SCAN-D4": -9.7, "ωB97M(2)": -10.5, "CCSD(T)": -10.3}, "spread_across_methods_in_powers_of_ten": 0.8, "in_ωB97M-V": {"set_by": "the products' parting", "ΔH_kJ_per_mol": 371, "log10_of_the_prefactor_of_exp(−ΔH/RT)_per_s": 18.8}}}, "species": [{"species": "HfCl3(StBu)", "name": "(tert-butanethiolato)trichlorohafnium", "formula": "C4H9Cl3HfS", "spin": "singlet", "starts_relaxed": {"by the learned potential": 24, "by DFT, until clearly higher": 2}, "in_PBE0-D3(BJ)": {"bonds_to_the_centre": [{"ligand": "Cl", "count": 2, "distances_Å": {"Hf–Cl": 2.32}, "bond_order": 1.01, "relaxed_force_constant_N_per_m": 243, "ligand's_intrinsic_charge_e": -0.34}, {"ligand": "Cl", "count": 1, "distances_Å": {"Hf–Cl": 2.306}, "bond_order": 1.1, "relaxed_force_constant_N_per_m": 255, "ligand's_intrinsic_charge_e": -0.29}, {"ligand": "StBu", "count": 1, "distances_Å": {"Hf–S": 2.375}, "bond_order": 1.17, "relaxed_force_constant_N_per_m": 219, "ligand's_intrinsic_charge_e": -0.19}], "angles_degrees": {"Cl–Hf–Cl": [110, 111], "Cl–Hf–S": [104, 110, 112]}, "centre's_charge_e": {"intrinsic": 1.16, "Bader": 2.35}, "dipole_moment_D": 2.97, "highest_filled_level_eV": -7.55, "orbital_gap_eV": 5.34, "zero_point_energy_kJ_per_mol": 333.8, "entropy_at_298_K_J_per_mol_K": 503, "strongest_harmonic_infrared_bands_[cm⁻¹,km/mol]": [[382, 86], [393, 75], [432, 44], [1177, 92], [3045, 42]], "atoms_Å": "Hf 0.000 0.000 0.000; Cl 0.136 -1.825 1.426; Cl 0.772 1.900 1.083; Cl 1.205 -0.400 -1.925; C -4.666 0.489 0.393; C -3.255 0.990 0.660; C -2.746 0.453 1.986; C -3.202 2.508 0.630; S -2.221 0.354 -0.763; H -4.704 -0.601 0.395; H -5.333 0.860 1.176; H -5.035 0.846 -0.569; H -2.726 -0.636 1.999; H -3.407 0.792 2.790; H -1.747 0.832 2.223; H -2.189 2.872 0.805; H -3.851 2.907 1.415; H -3.546 2.894 -0.330"}}, {"species": "HfCl3", "name": "hafnium trichloride", "formula": "Cl3Hf", "spin": "doublet", "⟨S²⟩_in_ωB97M-V": 0.751, "starts_relaxed": {"by the learned potential": 16, "by DFT, until clearly higher": 5}, "in_PBE0-D3(BJ)": {"bonds_to_the_centre": [{"ligand": "Cl", "count": 3, "distances_Å": {"Hf–Cl": 2.307}, "bond_order": 1.06, "relaxed_force_constant_N_per_m": 251, "ligand's_intrinsic_charge_e": -0.33}], "angles_degrees": {"Cl–Hf–Cl": [120]}, "centre's_charge_e": {"intrinsic": 1.0, "Bader": 1.93}, "centre's_intrinsic_spin_population": 1.05, "dipole_moment_D": 0.0, "highest_filled_level_eV": -6.13, "orbital_gap_eV": 3.63, "zero_point_energy_kJ_per_mol": 8.3, "entropy_at_298_K_J_per_mol_K": 347, "strongest_harmonic_infrared_bands_[cm⁻¹,km/mol]": [[393, 173]], "atoms_Å": "Hf 0.000 0.000 0.000; Cl 0.525 -2.243 0.124; Cl -2.089 0.659 -0.722; Cl 1.567 1.585 0.594"}}, {"species": "StBu", "name": "tert-butanethiyl radical", "formula": "C4H9S", "smiles": "CC(C)(C)[S]", "spin": "doublet", "⟨S²⟩_in_ωB97M-V": 0.753}], "run_times": ["search over shapes, conformers and spins, with the learned potential OrbMol-v2, 3 runs (4 to 18 atoms): 13 to 67 s each on 4 vCPUs (AMD EPYC).", "PBE0-D3(BJ) relaxations and vibrations, in the DFT code (18 atoms): 469 s on 8 vCPUs (AMD EPYC).", "single points in four functionals, with PBE0's charges and bond orders, in the DFT code (18 atoms): 183 s on 8 vCPUs (AMD EPYC).", "PBE0-D3(BJ) relaxations and vibrations, in the DFT code, 2 runs (4 to 14 atoms): 130 to 500 s each on 4 vCPUs (AMD EPYC).", "single points in four functionals, with PBE0's charges and bond orders, in the DFT code, 2 runs (4 to 14 atoms): 69 to 138 s each on 4 vCPUs (AMD EPYC).", "PBE0 single points without and with spin–orbit coupling, in the DFT code (18 atoms): 23 s on 8 vCPUs (AMD EPYC).", "CCSD(T) in a triple-zeta basis, and MP2 in a quadruple-zeta one, in the DFT code (18 atoms): 658 s on 32 vCPUs (AMD EPYC).", "PBE0 single points without and with spin–orbit coupling, in the DFT code, 2 runs (4 to 14 atoms): 28 to 82 s each on 4 vCPUs (AMD EPYC).", "CCSD(T) in a triple-zeta basis, and MP2 in a quadruple-zeta one, in the DFT code (4 atoms): 118 s on 8 vCPUs (AMD EPYC).", "CCSD(T) in a triple-zeta basis, and MP2 in a quadruple-zeta one, in the DFT code (14 atoms): 287 s on 16 vCPUs (AMD EPYC).", "PBE0-D3(BJ) single points of the two unrelaxed fragments, in the DFT code (4 atoms): 17 s on 8 vCPUs (AMD EPYC)."]}